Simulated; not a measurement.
{"formula": "BaSrZnS3", "space_group": "Pnma", "property": "electronic permittivity and Born charges", "method": {"name": "HSE06 perturbation theory, with the ions held, on the structure from r²SCAN+rVV10", "program": "dft", "known_error": "In our tests of HSE06 on 19 crystals without moments, the electronic permittivity was typically 2% from the measured one, and at worst 35% too low."}, "notes": ["The indices and the reflectance, at normal incidence, hold well below the gap and above the vibrations, and the polarisability is by Clausius and Mossotti's relation. A single permittivity is a mean over directions, and the single index and the reflectance follow from the mean electronic permittivity. The principal indices are listed lowest first, and the birefringence is their spread.", "Tensors have x along a and y in the plane of a and b, and a Born tensor is that of the atom at its site's listed position, with a row for each direction of the field. An element's sites are numbered in the structure's order.", "The structure's stability wasn't tested in HSE06.", "The remaining notes are on the crystal's structure and ground state.", "The gap in r²SCAN+rVV10 is typically 20 to 30% too narrow, by our tests."], "caution": "Some of these results are doubtful; see the notes after them.", "values": {"electronic_permittivity": 4.8, "refractive_index": 2.19, "principal_refractive_indices": [2.185, 2.191, 2.197], "birefringence": 0.012, "reflectance_below_the_gap": 0.139, "electronic_polarisability_Å3_per_formula_unit": 19.9, "electronic_permittivity_tensor": [[4.77, 0, 0], [0, 4.83, 0], [0, 0, 4.8]], "born_charges_e": [{"site": "Ba", "mean": 2.73, "tensor": [[2.84, 0, 0.05], [0, 2.28, 0], [0.14, 0, 3.07]]}, {"site": "Sr", "mean": 2.42, "tensor": [[2.45, 0, 0.37], [0, 2.63, 0], [0.44, 0, 2.19]]}, {"site": "Zn", "mean": 1.88, "tensor": [[1.67, 0, 0.06], [0, 2.21, 0], [0.08, 0, 1.74]]}, {"site": "S1", "mean": -2.31, "tensor": [[-2.21, 0, -0.02], [0, -2.09, 0], [0.03, 0, -2.62]]}, {"site": "S2", "mean": -2.36, "tensor": [[-2.57, 0, -0.11], [0, -2.1, 0], [-0.08, 0, -2.41]]}, {"site": "S3", "mean": -2.36, "tensor": [[-2.17, 0, -0.15], [0, -2.93, 0], [-0.15, 0, -1.98]]}]}, "structure": {"cell": {"a": 8.599, "b": 4.082, "c": 16.962}, "sites": [["Ba", "4c", 0.2411, 0.25, 0.0429], ["Sr", "4c", 0.078, 0.25, 0.7822], ["Zn", "4c", 0.1342, 0.25, 0.3636], ["S", "4c", 0.1827, 0.25, 0.2285], ["S", "4c", 0.3788, 0.25, 0.4207], ["S", "4c", 0.4981, 0.25, 0.897]], "relaxed_in": "r²SCAN+rVV10", "starting_structure": "a calculated one from the Open Quantum Materials Database"}, "ground_state": {"method": "r²SCAN+rVV10", "program": "dft", "energy_above_hull_meV_per_atom": 8, "magnetic_order": "none"}, "notes_on_the_results": {"notes": ["Those differ slightly, which adds to the error of any difference between the runs, and can by itself fail a check.", "The field's k-mesh was a little too coarse. So HSE06's response is corrected by two thirds of the change that r²SCAN shows from that mesh to a converged one, since HSE06's electronic permittivity changed by about that share in our tests. Uncorrected, the mean electronic permittivity is 4.72."]}, "run_times": {"this_property": ["HSE06 single point (24 atoms, 8 k-points): 30 s on 16 vCPUs (Intel Xeon).", "HSE06 DFPT permittivity and Born charges with their ground state (24 atoms, 8 k-points): 15 min on 32 vCPUs (Intel Xeon).", "r²SCAN DFPT permittivity and Born charges with their ground state (24 atoms, 8 k-points): 2.0 min on 16 vCPUs (Intel Xeon).", "r²SCAN DFPT permittivity and Born charges with their ground state (24 atoms, 30 k-points, further k-points of its own for the field's response): 57 s on 16 vCPUs (AMD EPYC).", "Together these used 8.8 vCPU-hours."]}}